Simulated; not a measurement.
{"formula": "HgAl2Se4", "space_group": "I-4", "property": "point defect", "of": {"defect": "N on Se's site"}, "method": {"name": "HSE06 supercell at one k-point, with the atoms held where r²SCAN left them after a search in PBEsol, and corrected for its size", "program": "VASP 6.6.1, with our DFT code for the band gap and the permittivities, and pydefect 0.10.1 for the correction", "known_error": "Only two deep acceptors' levels were checked, which were 0.06 and 0.13 eV deeper than measured; it binds localised holes less deeply than our study in r²SCAN, by up to 2 eV in the widest gaps."}, "notes": ["Charges from +1 to −1 were calculated, in a supercell of 56 atoms whose images lie 11.6 Å apart. There, at one mean-value k-point, away from Γ, VASP relaxed nine defect structures with PBEsol, and then, with r²SCAN, the best at each charge that the defect held. A relaxation stops, often at its first step in the second functional, once it is predicted to gain under 4 meV more in the first or 8 meV in the second, and that gain is counted. One that runs out of steps may have up to 50 meV left. The size correction (after Kumagai and Oba) uses a static permittivity of 10.0 to 11.5 by axis.", "Each charge's spin was chosen at a k-point that splits degenerate levels, and in PBEsol unless another came close there, so a higher one may be the true one. Only the nearest neighbours are listed, so longer bonds may be left out.", "The remaining notes are on the crystal's structure and ground state.", "The gap in r²SCAN is typically 20 to 30% too narrow, by our tests.", "With spin–orbit coupling a gap in r²SCAN is usually too narrow, so it needn't be nearer the real one than the gap without."], "caution": "Some of these results are doubtful; see the notes after them.", "values": {"host_band_gap_eV": 2.41, "stable_charges": [0, -1], "further_charges_may_be_stable": true, "transition_levels": [{"charges": "0/-1", "above_valence_band_eV": 0.79, "below_conduction_band_eV": 1.62}]}, "structure": {"cell": {"a": 5.811, "c": 10.819}, "sites": [["Hg", "2a", 0, 0, 0], ["Al", "2b", 0, 0, 0.5], ["Al", "2c", 0, 0.5, 0.25], ["Se", "8g", 0.2279, 0.2307, 0.6377]], "relaxed_in": "r²SCAN", "starting_structure": "a measured one from the Crystallography Open Database"}, "ground_state": {"method": "r²SCAN", "program": "our DFT code", "energy_above_hull_meV_per_atom": 0, "magnetic_order": "none"}, "notes_on_the_results": {"notes": ["VASP then ran HSE06 on four of the defect's structures and on the perfect cell, with the atoms held. Those are the states that were stable in r²SCAN or might become so, and the hybrid hasn't tested any other charge. The valence-band top is the perfect cell's highest level, moved by r²SCAN's step from its k-point to the true top, and the gap of 2.4 eV is HSE06's by our DFT code. These values leave out spin–orbit coupling, which narrows the ground state's gap by 0.12 eV.", "A carrier is widely spread in the hybrid. In so small a cell its exchange with itself and the size correction then make its level too deep, so that isn't settled.", "A charge of +1 isn't counted, since its last carriers are probably the band's own, which only so small a cell holds near the defect.", "As the Fermi level rises through the gap, the defect's charge seems to go from +1 to 0, then −1. (+1/0) isn't settled, and came out 0.01 eV above the valence-band top and 2.40 eV below the conduction-band bottom. (0/−1) lies 0.79 eV above the valence-band top and 1.62 eV below the conduction-band bottom.", "Counting from the valence-band top, the study from r²SCAN's energies, in the same gap, has (0/−1) at 0.90 eV. That study's energy at a charge of 0 isn't plain r²SCAN's, whose self-interaction tends to spread a carrier. The trapped hole's energy is taken from its orbital, as calculated in the same structure without that carrier.", "At a charge of −1, it has 2 Al at 1.80 Å and 1 Hg at 2.17 Å, where Se had 2 Al at 2.40 Å and 1 Hg at 2.68 Å, and lies 0.6 Å off the site. At a charge of 0, with one unpaired electron and 76% of the atoms' spin on one N, it has 2 Al at 1.87 Å and 1 Hg at 2.26 Å, where Se had 2 Al at 2.40 Å and 1 Hg at 2.68 Å, and lies 0.7 Å off the site. At a charge of +1, with two unpaired electrons and 38% of the atoms' spin on one N, it has 2 Al at 1.86 Å and 1 Hg at 2.25 Å, where Se had 2 Al at 2.40 Å and 1 Hg at 2.68 Å, and lies 0.7 Å off the site.", "At a charge of +1 a carrier has a wide orbital, which in so small a cell gains up to 0.09 eV too much by exchange with itself, so it may be bound that much less. With self-interaction taken out, the study in r²SCAN traps a hole 0.90 eV from the valence-band top, at a charge of 0. Methods can differ by half an eV or more on such a carrier, even on one structure.", "No starting structure put a second hole into the first one's distortion, so a state with two may lie lower than any here, which would deepen its level or add one.", "HSE06 often makes so wide a gap too narrow, by a few tenths of an eV or, in the widest, by over 2 eV, so levels may lie further from one edge or both than is given, and one just inside the true gap may be missed.", "The remaining notes are on the crystal's structure and ground state.", "Learned potentials relaxed some other structures of this formula and put them higher, and DFT didn't calculate them, so one may still be lower."]}, "run_times": {"this_property": ["Our DFT code, r²SCAN single point (7 atoms, 4×4×4 k-mesh): 8 s on 4 vCPUs (Intel Xeon).", "Our DFT code, HSE06 single point with band energies (7 atoms, 4×4×4 k-mesh, bands at 1 k-point): 36 s on 16 vCPUs (Intel Xeon).", "Our DFT code, r²SCAN single point with band energies (7 atoms, 5×5×5 k-mesh, bands at 4 k-points): 9 s on 4 vCPUs (Intel Xeon).", "Our DFT code, r²SCAN DFPT Γ-point phonons, permittivity and Born charges with their ground state (7 atoms, 75 k-points, 7×7×7 k-mesh for the density and further k-points of its own for the field's response): 49 s on 16 vCPUs (AMD EPYC).", "pydefect, finite-size charge corrections, 20 runs: 2 to 4 s each on 4 vCPUs, summing to 49 s.", "Its runs, timed or not, include those on the perfect crystal, and the semilocal search for the defect's structures."]}}